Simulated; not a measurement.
{"formula": "Na3Sm2TmS6", "space_group": "C2/m", "property": "band gap", "method": {"name": "HSE06, without phonons or spin–orbit coupling", "program": "our DFT code", "known_error": "In our tests on six semiconductors with 4f electrons in the core, HSE06's gap was narrower than the measured one, mostly an edge of absorption, by 0.35 eV on average and by up to 0.6."}, "notes": ["Real 4f levels can lie within the gap, and absorb light below it.", "Coordinates of k are in the reciprocal axes of the conventional cell.", "The remaining notes are on the crystal's structure and ground state.", "Sm and Tm are calculated as trivalent, with their 4f electrons held in the core, so those moments and levels are left out. Their PAW files are pslibrary's, regenerated with an added f projector that was set by agreement with VASP.", "Sm's empty 4f level may really lie below the conduction band, and narrow the gap. Tm's empty 4f level may really lie below the conduction band, and narrow the gap."], "structure": {"cell": {"a": 6.951, "b": 12.044, "c": 7.02, "beta": 109.29}, "sites": [["Na", "2a", 0, 0, 0], ["Na", "4g", 0, 0.3334, 0], ["Sm", "4h", 0, 0.1665, 0.5], ["Tm", "2d", 0, 0.5, 0.5], ["S", "4i", 0.2521, 0, 0.7294], ["S", "8j", 0.239, 0.3377, 0.7304]], "relaxed_in": "r²SCAN", "starting_structure": "a calculated one from the Alexandria database"}, "values": {"band_gap_eV": 3.16, "gap_type": "indirect", "valence_top_at": "Γ", "conduction_bottom_at": "zone-boundary point k = (0, 1, 0)", "least_direct_gap_eV": 3.51, "least_direct_gap_at": "zone-boundary point k = (0.5, 0.5, −0.5)"}, "ground_state": {"method": "r²SCAN", "program": "our DFT code", "energy_above_hull_meV_per_atom": 4, "band_gap_eV": 2.62, "magnetic_order_without_4f_moments": "none"}, "run_times": {"this_property": ["Our DFT code, HSE06 single point with band energies (12 atoms, 36 k-points, bands at 3 k-points): 2.1 min on 16 vCPUs (Intel Xeon)."]}}